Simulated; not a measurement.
{"formula": "CuPS4", "space_group": "C2/c", "property": "refractive index and optical absorption", "method": {"name": "r²SCAN+rVV10 by independent particles, moved to HSE06's gap, without excitons, local fields, phonons or spin–orbit coupling", "program": "dft", "known_error": "In our tests on 54 crystals with direct gaps over 1.2 eV, it missed the refractive index measured below the gap by 3% on average, while Abbe numbers were about a quarter too high, and absorption near the edge was often only half the measured."}, "notes": ["Local fields would lower the index and the absorption most for light polarised perpendicular to its chains.", "The onsets share the error of HSE06's gap. In our tests on 80 compounds of Cu or Ag, HSE06 missed the measured gap by 0.35 eV on average, and was usually too narrow.", "Coordinates of k are in the reciprocal axes of the conventional cell.", "The remaining notes are on the crystal's structure and ground state.", "r²SCAN+rVV10 puts Cu's and Ag's filled d levels too high, so such a compound's gap is typically 0.6 to 1.1 eV too narrow, and can close."], "caution": "The crystal's structure or ground state is in some doubt; see the notes after the results.", "structure": {"cell": {"a": 12.118, "b": 8.934, "c": 5.573, "beta": 106.93}, "sites": [["Cu", "4c", 0.25, 0.25, 0], ["P", "4e", 0, 0.7483, 0.25], ["S", "8f", 0.0986, 0.3687, 0.0508], ["S", "8f", 0.1305, 0.1342, 0.6752]], "relaxed_in": "r²SCAN+rVV10", "starting_structure": "a calculated one from the Alexandria database"}, "values": {"refractive_index_at_long_wavelengths": 2.56, "electronic_permittivity": 6.57, "refractive_index_at_589_nm": 3.21, "refractive_index_at_589_nm_by_polarisation": {"along c": 2.61, "along b": 2.83, "perpendicular to the bc plane": 4.01}, "birefringence_at_long_wavelengths": 0.706, "birefringence_at_589_nm": 1.4, "abbe_number": null, "onset_of_direct_absorption_at_1_per_μm_eV": 1.82, "onset_above_band_gap_eV": 0.1, "onset_of_direct_absorption_at_10_per_μm_eV": 2.26, "direct_absorption_at_589_nm_per_μm": 4.3, "efficiency_of_an_ideal_solar_cell_0.5_μm_thick_by_direct_absorption_percent": 24.7}, "ground_state": {"method": "r²SCAN+rVV10", "program": "dft", "energy_above_hull_meV_per_atom": 51, "magnetic_order": "none"}, "notes_on_the_results": {"notes": ["Every transition is moved up by 0.70 eV, which makes the least direct gap 1.80 eV, as in HSE06. The band gap in HSE06 is 1.71 eV, and without phonons nothing is absorbed between the two.", "The transition across r²SCAN+rVV10's least direct gap, at a point near k = (0.02, 0, −0.24), is weak: its Kane energy 2|p|²/m is 0.01 eV, as a mean over polarisations. The first transition at that point whose mean Kane energy is 1 eV or more lies 0.75 eV higher.", "The polarisations' onsets lie close together: their spread, from where one reaches 1 per μm to where all do, is 0.06 eV.", "Up to 9 eV, the mean ε₂, smoothed, has peaks of 9.0 at 2.6 eV, 4.3 at 5.8 eV and 7.1 at 7.9 eV.", "Light of 589 nm lies above the direct gap, so the index there is the real part of a complex one, which we haven't tested and which can change fast with the wavelength. The mean index doesn't rise from 656 nm to 486, where it is 3.16 and 3.04, so it has no Abbe number.", "Sunlight (AM1.5G) offers 22.1 mA/cm² above the band gap of 1.71 eV, of which a film 500 nm thick on a mirror, with no reflection at its front, absorbs 19.0 by direct transitions. With only the radiative loss of a perfect absorber with that gap, a film's efficiency would be 24.7%.", "The remaining notes are on the crystal's structure and ground state.", "The crystal's relaxation began in space group P-1 with 12 atoms in the primitive cell, and ended within 0.03 Å of the higher symmetry of space group C2/c.", "Learned potentials relaxed some other structures of this formula and put them higher, and DFT didn't calculate them, so one may still be lower."]}, "run_times": {"this_property": ["HSE06 single point with band energies (12 atoms, 60 k-points, bands at 8 k-points): 25 s on 32 vCPUs (AMD EPYC).", "r²SCAN+rVV10 single point with independent-particle optics, 2 runs (12 atoms, 140 k-points): 17 s (1 k-point for the optics, 19 empty bands) and 2.8 min (54 empty bands) on 16 vCPUs (AMD EPYC).", "Together these used 63 vCPU-minutes."]}}